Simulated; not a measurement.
{"formula": "Co3RhS6", "space_group": "R-3", "property": "electric field gradients and quadrupole couplings", "method": {"name": "r²SCAN", "program": "dft", "known_error": "In our tests on 74 crystals, 83 quadrupole couplings of various elements lay typically 10% from the measured ones, and within 25% four times in five, though small ones can be far off."}, "notes": ["The gradients are for atoms at rest. Vzz is the tensor's principal value of largest size. A coupling is the size of eQVzz/h, for the isotope's tabulated quadrupole moment Q (Stone, IAEA, INDC(NDS)-0833, 2021). A site's number counts its element's sites in the structure's order."], "caution": "The crystal's structure or ground state is in some doubt; see the notes after the results.", "values": {"sites": {"Co1": {"Vzz_1e21_V_per_m2": 2.9, "asymmetry": 0.0, "Vzz_axis": "along c", "isotope": "59Co", "quadrupole_coupling_size_MHz": 29.5, "highest_NQR_line_MHz": 6.32}, "Co2": {"Vzz_1e21_V_per_m2": 1.76, "asymmetry": 0.0, "Vzz_axis": "along c", "isotope": "59Co", "quadrupole_coupling_size_MHz": 17.8, "highest_NQR_line_MHz": 3.82}, "Rh": {"Vzz_1e21_V_per_m2": -4.36, "asymmetry": 0.0}, "S": {"Vzz_1e21_V_per_m2": 5.36, "asymmetry": 0.2, "isotope": "33S", "quadrupole_coupling_size_MHz": 8.99, "highest_NQR_line_MHz": 4.53}}}, "structure": {"cell": {"a": 5.766, "c": 16.179}, "sites": [["Co", "3a", 0, 0, 0], ["Co", "6c", 0, 0, 0.3212], ["Rh", "3b", 0, 0, 0.5], ["S", "18f", 0.0086, 0.3207, 0.5947]], "relaxed_in": "r²SCAN", "starting_structure": "a calculated one from the Alexandria database"}, "ground_state": {"method": "r²SCAN", "program": "dft", "energy_above_hull_meV_per_atom": 58, "magnetic_order": "none"}, "notes_on_the_results": {"notes": ["By Löwdin's projections, Co1's d orbitals hold 7.75 electrons, and dxy + dx²−y² − (dxz + dyz)/2 − dz² is +0.05, with z along the axis of Vzz; Co2's d orbitals hold 7.77 electrons, and dxy + dx²−y² − (dxz + dyz)/2 − dz² is −0.02, with z along the axis of Vzz. These counts move charge from anions to cations, so they compare only between sites with like neighbours, and to about 0.03 electron. A positive imbalance makes Vzz more positive, but uneven p orbitals, which aren't counted, often outweigh it.", "The remaining notes are on the crystal's structure and ground state.", "In r²SCAN, a gap as narrow as this crystal's is often half the real one, or less."]}, "run_times": {"this_property": ["r²SCAN single point with electric field gradients, 2 runs (10 atoms): 17 s (11×11×11 k-mesh) and 19 s (14×14×14 k-mesh) on 16 vCPUs (AMD EPYC).", "r²SCAN single point (10 atoms, 675 k-points): 11 s on 16 vCPUs (AMD EPYC).", "Together these used 13 vCPU-minutes."]}}